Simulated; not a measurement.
{"formula": "BaRu(BO3)2", "space_group": "R-3c", "property": "a calculation that gave no result", "of": {"calculation": "magnetocrystalline anisotropy", "settings": {"functional": "r2SCAN", "self-consistent": true}}, "method": {"name": "magnetocrystalline anisotropy, for the crystal as relaxed in r²SCAN", "program": "dft"}, "notes": ["The remaining notes are on the crystal's structure and ground state.", "r²SCAN can choose the wrong magnetic order, or give one to a crystal that really has none."], "caution": "The crystal's structure or ground state is in some doubt; see the notes after the results.", "structure": {"cell": {"a": 5.008, "c": 34.164}, "sites": [["Ba", "6a", 0, 0, 0.25], ["Ru", "6b", 0, 0, 0], ["B", "12c", 0, 0, 0.1356], ["O", "36f", 0.0298, 0.4388, 0.2996]], "relaxed_in": "r²SCAN", "starting_structure": "a calculated one from the Open Quantum Materials Database"}, "ground_state": {"method": "r²SCAN", "program": "dft", "energy_above_hull_meV_per_atom": 69, "magnetic_order": "antiferromagnetic"}, "notes_on_the_results": {"notes": ["The anisotropy is not settled, since letting the spins cant changes it by more than their canting explains, as where the runs fill the orbitals in different ways. The finest k-mesh has 81 points, with a smearing of 0.05 eV.", "The remaining notes are on the crystal's structure and ground state.", "Without a U, the gap in r²SCAN of a compound with moments on an open d shell can be several times too narrow.", "The ground state leaves out spin–orbit coupling, which is strong on Ru, and can change or remove the moments, and with them the order and any gap."]}, "run_times": {"this_calculation": ["r²SCAN single point with force-theorem magnetic anisotropy, stopped by an error (20 atoms, 81 k-points, spin-polarised): 25 s on 16 vCPUs (AMD EPYC).", "r²SCAN single point (20 atoms, 81 k-points, spin-polarised): 10 s on 16 vCPUs (AMD EPYC).", "pymatgen, Ewald sums of magnetic dipoles: 1 s on 4 vCPUs (Intel Xeon).", "r²SCAN+SOC single point, 4 runs (20 atoms, 81 k-points): 36 s to 2.9 min each on 16 vCPUs (AMD EPYC), summing to 7.4 min.", "Together these used 2.1 vCPU-hours."]}}